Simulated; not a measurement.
{"formula": "SrCaAg4", "space_group": "Imm2", "property": "plasma frequency and Fermi velocity", "method": {"name": "r²SCAN", "program": "The DFT code and BoltzTraP2 26.3.1", "known_error": "In our tests on 28 metals, its plasma frequencies missed the measured ones by 13% in the median and were mostly too high, most of all in the magnets Fe and FeSn, at 1.7 and 2.6 times the measured."}, "notes": ["BoltzTraP2 interpolated the bands from 1619 irreducible k-points. The sums over the Fermi surface are at 300 K, without spin–orbit coupling. The plasma frequency is Drude's, unscreened. All electrons are taken to have one mean free path λ, which isn't calculated. Correlations that make electrons heavier are left out."], "structure": {"cell": {"a": 4.769, "b": 7.524, "c": 8.131}, "sites": [["Sr", "2a", 0, 0, 0], ["Ca", "2b", 0, 0.5, 0.0897], ["Ag", "4d", 0, 0.1927, 0.3853], ["Ag", "4d", 0, 0.3025, 0.7118]], "relaxed_in": "r²SCAN", "starting_structure": "a calculated one from the Alexandria database"}, "values": {"plasma_frequency_eV": 4.76, "rms_fermi_velocity_1e5_m_per_s": 7.64, "resistivity_times_mean_free_path_1e-16_ohm_m2": 17.2, "lowest_plasma_frequency_eV": 4.25, "highest_plasma_frequency_eV": 5.3, "resistivity_times_mean_free_path_along_best_axis_1e-16_ohm_m2": 14.0, "resistivity_times_mean_free_path_along_worst_axis_1e-16_ohm_m2": 21.8}, "ground_state": {"method": "r²SCAN", "program": "dft", "energy_above_hull_meV_per_atom": 7, "magnetic_order": "none"}, "notes_on_the_results": {"notes": ["The plasma frequency is 5.30 eV along a, 4.67 along c and 4.25 along b, with a root mean square of 4.76. On their own k-mesh, these sums have 0.36 states per eV and atom at the Fermi level.", "The resistivity times λ is 14.0 × 10⁻¹⁶ Ω m² along a, 17.6 along c and 21.8 along b, with a harmonic mean of 17.2."]}, "run_times": {"this_property": ["r²SCAN single point with band energies (6 atoms, 320 k-points, bands at 98 k-points): 24 s on 4 vCPUs (AMD EPYC).", "r²SCAN single point with band energies, 7 runs (6 atoms, 320 k-points): from 15 s (bands at 231 k-points) to 23 s (bands at 320 k-points) on 16 vCPUs (AMD EPYC), summing to 2.5 min.", "BoltzTraP2, band interpolation and Boltzmann transport, 4 runs (6 atoms, 4 bands): from 8 s (98 irreducible k-points) to 18 s (1,619 irreducible k-points) on 4 vCPUs (AMD EPYC), summing to 47 s.", "Together these used 45 vCPU-minutes."]}}